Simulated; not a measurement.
{"formula": "MnSiO3", "space_group": "C2/c", "property": "electronic permittivity and Born charges", "method": {"name": "HSE06 perturbation theory, with the ions held, on the structure from r²SCAN+U (U = 1.7 eV on Mn), in its magnetic order", "program": "dft", "known_error": "In our tests of HSE06 on 15 magnetic insulators, beside four in which it gave no value or didn't finish, the electronic permittivity was typically 6% from the measured one, and no crystal's mean error was much over 10%, except in two compounds of Eu, whose values were 20 and 51% too high."}, "notes": ["The indices and the reflectance, at normal incidence, hold well below the gap and above the vibrations, and the polarisability is by Clausius and Mossotti's relation. A single permittivity is a mean over directions, and the single index and the reflectance follow from the mean electronic permittivity. The principal indices are listed lowest first, and the birefringence is their spread.", "Tensors have x along a and y in the plane of a and b, and a Born tensor is that of the atom at its site's listed position, with a row for each direction of the field. An element's sites are numbered in the structure's order.", "The structure's stability wasn't tested in HSE06.", "The remaining notes are on the crystal's structure and ground state.", "In our tests on oxides of divalent Mn or Ni, the gap in r²SCAN with a U was mostly too narrow, by up to 1.8 eV.", "r²SCAN+U can choose the wrong magnetic order, or give one to a crystal that really has none."], "caution": "The crystal's structure or ground state is in some doubt; see the notes after the results.", "structure": {"cell": {"a": 9.917, "b": 9.253, "c": 5.362, "beta": 109.28}, "sites": [["Mn", "4e", 0, 0.1018, 0.25], ["Mn", "4e", 0, 0.742, 0.25], ["Si", "8f", 0.2022, 0.4142, 0.2308], ["O", "8f", 0.1245, 0.0892, 0.661], ["O", "8f", 0.1258, 0.2611, 0.1393], ["O", "8f", 0.1477, 0.4832, 0.4637]], "relaxed_in": "r²SCAN+U (U = 1.7 eV on Mn)", "starting_structure": "a calculated one from the Materials Project"}, "values": {"electronic_permittivity": 3.0, "refractive_index": 1.73, "principal_refractive_indices": [1.719, 1.728, 1.751], "birefringence": 0.032, "reflectance_below_the_gap": 0.072, "electronic_polarisability_Å3_per_formula_unit": 5.55, "electronic_permittivity_tensor": [[2.96, 0, 0.03], [0, 2.99, 0], [0.03, 0, 3.06]], "born_charges_e": [{"site": "Mn1", "mean": 2.38, "tensor": [[2.23, 0, -0.05], [0, 2.49, 0], [-0.08, 0, 2.43]]}, {"site": "Mn2", "mean": 2.3, "tensor": [[2.08, 0, 0.19], [0, 2.29, 0], [0.17, 0, 2.53]]}, {"site": "Si", "mean": 3.35, "tensor": [[3.42, 0.3, 0.06], [-0.06, 3.12, 0.26], [0.08, 0.25, 3.5]]}, {"site": "O1", "mean": -1.92, "tensor": [[-2.33, 0.06, -0.28], [0.13, -1.65, 0], [-0.29, -0.03, -1.79]]}, {"site": "O2", "mean": -1.85, "tensor": [[-1.65, -0.61, -0.17], [-0.54, -2.07, -0.2], [-0.16, -0.18, -1.83]]}, {"site": "O3", "mean": -1.91, "tensor": [[-1.59, 0.29, 0.32], [0.28, -1.78, -0.66], [0.33, -0.72, -2.35]]}]}, "measured": ["Measured on MnSiO3 (rhodonite, P-1): refractive index 1.73 (at 589 nm, single value for birefringent mineral).", "Measured on MnSiO3 (rhodonite, P-1): refractive index 1.724 (natural mineral).", "Measured on MnSiO3 (rhodonite, P-1): size of the birefringence 0.014 (natural gem mineral).", "Measured on MnSiO3 (rhodonite, P-1): size of the birefringence 0.013 (single crystal, at 589 nm).", "Measured on MnSiO3 (rhodonite, P-1): size of the birefringence 0.014 (natural gem material)."], "ground_state": {"method": "r²SCAN+U", "program": "dft", "energy_above_hull_meV_per_atom": 5, "magnetic_order": "antiferromagnetic"}, "notes_on_the_results": {"notes": ["The remaining notes are on the crystal's structure and ground state.", "The crystal lies 5 meV per atom above another structure of this formula, a measured one (COD 1544673) in space group P-1."]}, "run_times": {"this_property": ["HSE06 single point (20 atoms, 12 k-points, spin-polarised): 33 s on 16 vCPUs (AMD EPYC).", "HSE06 DFPT permittivity and Born charges with their ground state (20 atoms, 12 k-points, spin-polarised): 7.2 min on 16 vCPUs (AMD EPYC).", "Together these used 2.1 vCPU-hours."]}}